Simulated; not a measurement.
{"formula": "CaIr2In3", "space_group": "Cmcm", "property": "relaxed structure and formation energy", "method": {"name": "r²SCAN", "program": "our DFT code", "known_error": "On alloys and other crystals with few anions or none in our tests, it missed measured formation enthalpies by 0.05 eV per atom and volumes by 1.5% on average. Its competing phases and elements may have used any of our builds. Put on one zero, their energies agreed within 0.13 meV per atom in nine of ten, but about one magnetic run in fifty ended in another state."}, "notes": ["A learned potential took the relaxation's first steps, and DFT finished it. No distortion of lower symmetry was looked for, except any that an order of spins or orbitals brings, so the crystal may be unstable against one.", "The values with spin–orbit coupling rest on a further run, with no atom moved. All the others leave it out. In our tests on six compounds, our DFT code and VASP differed by 0.01 eV per atom on average in the coupling's effect on the formation energy.", "The hull is built from a list of measured and predicted phases of these elements, in the same method. Most of those were relaxed by a learned potential and then loosely by DFT, which in a few left the potential's cell as it was.", "In our tests the cohesive energies of 22 transition metals missed by 0.4 eV per atom on average, and a compound carries its elements' errors in proportion.", "The states at the Fermi level are averaged over about 0.1 eV.", "A label such as In1 counts that element's sites, in the structure's order.", "The formation energy is relative to fcc Ca, fcc Ir and tetragonal In.", "Our list of phases has no other structure of this formula, so none was compared."], "structure": {"cell": {"a": 9.708, "b": 8.84, "c": 5.909}, "sites": [["Ca", "4c", 0, 0.0991, 0.25], ["Ir", "8e", 0.2691, 0, 0], ["In", "4c", 0, 0.466, 0.25], ["In", "8g", 0.1757, 0.7635, 0.25]], "relaxed_in": "r²SCAN", "before_relaxation": {"source": "a calculated one from the Alexandria database", "space_group": "Cmcm", "cell": {"a": 9.719, "b": 8.969, "c": 5.924}, "sites": [["Ca", "4c", 0, 0.096, 0.25], ["Ir", "8e", 0.2677, 0, 0], ["In", "4c", 0, 0.456, 0.25], ["In", "8g", 0.1732, 0.7619, 0.25]]}}, "values": {"formation_energy_eV_per_atom": -0.403, "energy_above_hull_meV_per_atom": 51, "cohesive_energy_eV_per_atom": 4.32, "band_gap_eV": 0.0, "states_at_fermi_level_per_eV_per_atom": 0.53, "unenhanced_sommerfeld_coefficient_mJ_per_K2_per_mol_of_atoms": 1.25, "density_g_per_cm3": 10.07, "volume_Å3_per_atom": 21.13, "magnetic_order": "none", "formation_energy_with_spin_orbit_eV_per_atom": -0.389, "band_gap_with_spin_orbit_eV": 0.0, "states_at_fermi_level_with_spin_orbit_per_eV_per_atom": 0.54, "dimensions_of_bonding": 3, "is_polar": false, "nearest_neighbours_Å": {"Ir–In": 2.7, "Ca–Ir": 3.13}, "neighbours": {"Ca": "4 Ir at 3.13 Å, 9 In at 3.24 to 3.62 Å and 2 Ca at 3.43 Å", "Ir": "6 In (2 at 2.70, 2 at 2.72 and 2 at 2.81 Å), 2 Ir at 2.95 Å and 2 Ca at 3.13 Å", "In1": "4 Ir at 2.70 Å, 4 In (2 at 3.01 and 2 at 3.13 Å) and 1 Ca at 3.24 Å", "In2": "4 Ir (2 at 2.72 and 2 at 2.81 Å), 5 In at 3.13 to 3.62 Å and 4 Ca (1 at 3.42, 1 at 3.47 and 2 at 3.62 Å)"}, "lowest_mixture_of_other_formulas": [{"formula": "CaIrIn2", "space_group": "Pnma", "share_of_atoms": 0.5, "formation_energy_eV_per_atom": -0.56, "structure_is_from": "the Materials Project"}, {"formula": "IrIn2", "space_group": "Fm-3m", "share_of_atoms": 0.375, "formation_energy_eV_per_atom": -0.282, "structure_is_from": "Alexandria"}, {"formula": "CaIr2", "space_group": "P6_3/mmc", "share_of_atoms": 0.125, "formation_energy_eV_per_atom": -0.545, "structure_is_by_analogy": true}], "energy_above_that_mixture_meV_per_atom": 51}, "notes_on_the_results": {"notes": ["No lower state came from starting with parallel or opposed spins."]}, "run_times": {"relaxation_and_ground_state": ["The learned potential PET-MAD, first guess at the structure, which DFT may not use (12 atoms): 10 s on 4 vCPUs (Intel Xeon).", "Our DFT code, r²SCAN single point, 8 runs (12 atoms): from 8 s (120 k-points, light settings) to 36 s (120 k-points, spin-polarised, light settings) on 4 vCPUs (AMD EPYC), summing to 2.6 min.", "Our DFT code, r²SCAN single point, 4 runs: from 7 s (12 atoms, 120 k-points, spin-polarised, light settings) to 21 s (24 atoms, 64 k-points, spin-polarised, light settings) on 16 vCPUs (AMD EPYC), summing to 53 s.", "Our DFT code, r²SCAN relaxation (12 atoms, 180 k-points, 6 steps): 15 s on 16 vCPUs (AMD EPYC).", "Our DFT code, r²SCAN single point with band energies (12 atoms, 180 k-points, bands at 154 k-points): 21 s on 16 vCPUs (AMD EPYC).", "Our DFT code, r²SCAN single point with density of states (12 atoms, 105 k-points, 840-point k-mesh for the density of states): 11 s on 16 vCPUs (AMD EPYC).", "Our DFT code, r²SCAN+SOC single point with density of states (12 atoms, 105 k-points, 840-point k-mesh for the density of states): 54 s on 16 vCPUs (Intel Xeon).", "Together these used 52 vCPU-minutes."]}}